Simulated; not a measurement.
{"formula": "Al", "space_group": "P-62m", "property": "relaxed structure and formation energy", "method": {"name": "r²SCAN", "program": "dft", "known_error": "On elements in our tests, it missed measured volumes by 1.5% on average. Its competing phases and elements may have used any of our builds. Put on one zero, their energies agreed within 0.13 meV per atom in nine of ten, but about one magnetic run in fifty ended in another state."}, "notes": ["A learned potential took the relaxation's first steps, and DFT finished it. No distortion of lower symmetry was looked for, except any that an order of spins or orbitals brings, so the crystal may be unstable against one.", "The hull is built from a list of measured and predicted phases of these elements, in the same method. Most of those were relaxed by a learned potential and then loosely by DFT, which in a few left the potential's cell as it was.", "The states at the Fermi level are averaged over about 0.1 eV.", "A label such as Al1 counts that element's sites, in the structure's order.", "The formation energy is relative to fcc Al."], "values": {"formation_energy_eV_per_atom": 0.067, "energy_above_hull_meV_per_atom": 67, "cohesive_energy_eV_per_atom": 3.53, "band_gap_eV": 0.0, "states_at_fermi_level_per_eV_per_atom": 0.41, "unenhanced_sommerfeld_coefficient_mJ_per_K2_per_mol_of_atoms": 0.97, "density_g_per_cm3": 2.76, "volume_Å3_per_atom": 16.24, "magnetic_order": "none", "dimensions_of_bonding": 3, "is_polar": false, "nearest_neighbours_Å": {"Al–Al": 2.72}, "neighbours": {"Al1": "11 Al (6 at 2.73, 2 at 2.79 and 3 at 2.84 Å)", "Al2": "11 Al (3 at 2.72, 2 at 2.79 and 6 at 2.84 Å)", "Al3": "13 Al at 2.79 to 2.98 Å", "Al4": "12 Al at 2.72 to 2.98 Å [anticuboctahedron]"}}, "measured": ["Measured on Al (Fm-3m): Sommerfeld coefficient 1.35 mJ/(K² mol of atoms) (from the low-temperature heat capacity).", "Measured on Al (phase not stated): Sommerfeld coefficient 1.35 mJ/(K²·mol of atoms) (low temperature, low-temperature heat capacity).", "Measured on Al (phase not stated): band gap 0 eV (a metal, no gap).", "Measured on Al (Fm-3m): band gap 0 eV (a metal, no gap).", "Measured on Al (Fm-3m): cohesive energy 3.39 eV per atom (sublimation energy).", "Measured on Al (Fm-3m): cohesive energy 3.25 eV per atom (heat of atomization).", "Measured on Al (Fm-3m): cohesive energy 3.39 eV per atom (0 K).", "Measured on Al (fcc, Fm-3m): density 2.7 g/cm³.", "Measured on Al (Fm-3m): density 2.7 g/cm³ (cast).", "Measured on Al (Fm-3m): volume 16.41 Å³/atom (diffraction).", "Measured on Al (Fm-3m): volume 16.60 Å³/atom (diffraction)."], "structure": {"cell": {"a": 7.774, "c": 2.793}, "sites": [["Al", "1a", 0, 0, 0], ["Al", "2d", "1/3", "2/3", 0.5], ["Al", "3f", 0.3657, 0, 0], ["Al", "3g", 0.6979, 0, 0.5]], "relaxed_in": "r²SCAN", "before_relaxation": {"source": "a calculated one from the Alexandria database", "space_group": "P-62m", "cell": {"a": 7.917, "c": 2.786}, "sites": [["Al", "1a", 0, 0, 0], ["Al", "2d", "1/3", "2/3", 0.5], ["Al", "3f", 0.367, 0, 0], ["Al", "3g", 0.6981, 0, 0.5]]}}, "notes_on_the_results": {"notes": ["Another structure of this formula, a measured one (COD 9012002) in space group Fm-3m, lies 65 meV per atom below the crystal. That structure has a formation energy of 0.001 eV per atom and 15.9 Å³ per atom, and is listed with 1 atom in its primitive cell. On its own mesh of k-points, that structure's gap is zero in r²SCAN.", "No moments survive from a start with parallel spins."]}, "run_times": {"relaxation_and_ground_state": ["The learned potential PET-MAD, first guess at the structure, which DFT may not use (9 atoms): 13 s on 4 vCPUs (AMD EPYC).", "r²SCAN single point, 2 runs (9 atoms): 9 s (72 k-points, spin-polarised) and 13 s (882 k-points) on 4 vCPUs (AMD EPYC).", "r²SCAN relaxation (9 atoms, 325 k-points, 6 steps): 8 s on 4 vCPUs (AMD EPYC).", "r²SCAN relaxation (9 atoms, 882 k-points, 6 steps): 7 s on 16 vCPUs (AMD EPYC).", "r²SCAN single point with band energies (9 atoms, 350 k-points, bands at 164 k-points): 6 s on 16 vCPUs (AMD EPYC).", "Together these used 6.3 vCPU-minutes."]}}